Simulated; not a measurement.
{"formula": "KPb2P5O15", "space_group": "Pc", "property": "electric field gradients and quadrupole couplings", "method": {"name": "r²SCAN", "program": "dft", "known_error": "In our tests on 74 crystals, 83 quadrupole couplings of various elements lay typically 10% from the measured ones, and within 25% four times in five, though small ones can be far off."}, "notes": ["The gradients are for atoms at rest. Vzz is the tensor's principal value of largest size. A coupling is the size of eQVzz/h, for the isotope's tabulated quadrupole moment Q (Stone, IAEA, INDC(NDS)-0833, 2021). A site's number counts its element's sites in the structure's order.", "Spin–orbit coupling is left out, which can move the gradients at and beside Pb. In our tests it moved some heavy elements' by next to nothing, and Bi's in Bi₂Se₃ by over half.", "We haven't compared a gradient at Pb1 and Pb2 with measurement, so the known error doesn't cover it.", "The remaining notes are on the crystal's structure and ground state.", "The gap in r²SCAN is typically 20 to 30% too narrow, by our tests.", "With spin–orbit coupling a gap in r²SCAN is usually too narrow, so it needn't be nearer the real one than the gap without."], "caution": "The crystal's structure or ground state is in some doubt; see the notes after the results.", "values": {"sites": {"K": {"Vzz_1e21_V_per_m2": 1.4, "asymmetry": 0.22, "Vzz_axis": "at 57° to its shortest bond (to O)", "isotope": "39K", "quadrupole_coupling_size_MHz": 2.04, "highest_NQR_line_MHz": 1.03}, "Pb1": {"Vzz_1e21_V_per_m2": 10.4, "asymmetry": 0.24}, "Pb2": {"Vzz_1e21_V_per_m2": -15.6, "asymmetry": 0.43}, "P1": {"Vzz_1e21_V_per_m2": -7.12, "asymmetry": 0.56}, "P2": {"Vzz_1e21_V_per_m2": -6.87, "asymmetry": 0.7}, "P3": {"Vzz_1e21_V_per_m2": -8.75, "asymmetry": 0.51}, "P4": {"Vzz_1e21_V_per_m2": -8.3, "asymmetry": 0.59}, "P5": {"Vzz_1e21_V_per_m2": -6.9, "asymmetry": 0.69}, "O1": {"Vzz_1e21_V_per_m2": 8.03, "asymmetry": 0.41, "isotope": "17O", "quadrupole_coupling_size_MHz": 4.97, "highest_NQR_line_MHz": 1.45}, "O2": {"Vzz_1e21_V_per_m2": 13.2, "asymmetry": 0.41, "isotope": "17O", "quadrupole_coupling_size_MHz": 8.17, "highest_NQR_line_MHz": 2.38}, "O3": {"Vzz_1e21_V_per_m2": 8.44, "asymmetry": 0.09, "isotope": "17O", "quadrupole_coupling_size_MHz": 5.22, "highest_NQR_line_MHz": 1.56}, "O4": {"Vzz_1e21_V_per_m2": 13.6, "asymmetry": 0.58, "isotope": "17O", "quadrupole_coupling_size_MHz": 8.42, "highest_NQR_line_MHz": 2.39}, "O5": {"Vzz_1e21_V_per_m2": 8.31, "asymmetry": 0.56, "isotope": "17O", "quadrupole_coupling_size_MHz": 5.15, "highest_NQR_line_MHz": 1.46}, "O6": {"Vzz_1e21_V_per_m2": 9.0, "asymmetry": 0.12, "isotope": "17O", "quadrupole_coupling_size_MHz": 5.57, "highest_NQR_line_MHz": 1.67}, "O7": {"Vzz_1e21_V_per_m2": 8.28, "asymmetry": 0.37, "isotope": "17O", "quadrupole_coupling_size_MHz": 5.13, "highest_NQR_line_MHz": 1.5}, "O8": {"Vzz_1e21_V_per_m2": 7.94, "asymmetry": 0.2, "isotope": "17O", "quadrupole_coupling_size_MHz": 4.91, "highest_NQR_line_MHz": 1.46}, "O9": {"Vzz_1e21_V_per_m2": 13.6, "asymmetry": 0.42, "isotope": "17O", "quadrupole_coupling_size_MHz": 8.39, "highest_NQR_line_MHz": 2.44}, "O10": {"Vzz_1e21_V_per_m2": 13.4, "asymmetry": 0.37, "isotope": "17O", "quadrupole_coupling_size_MHz": 8.29, "highest_NQR_line_MHz": 2.42}, "O11": {"Vzz_1e21_V_per_m2": 8.39, "asymmetry": 0.38, "isotope": "17O", "quadrupole_coupling_size_MHz": 5.19, "highest_NQR_line_MHz": 1.52}, "O12": {"Vzz_1e21_V_per_m2": 7.82, "asymmetry": 0.45, "isotope": "17O", "quadrupole_coupling_size_MHz": 4.84, "highest_NQR_line_MHz": 1.4}, "O13": {"Vzz_1e21_V_per_m2": 13.7, "asymmetry": 0.37, "isotope": "17O", "quadrupole_coupling_size_MHz": 8.46, "highest_NQR_line_MHz": 2.47}, "O14": {"Vzz_1e21_V_per_m2": 7.9, "asymmetry": 0.48, "isotope": "17O", "quadrupole_coupling_size_MHz": 4.89, "highest_NQR_line_MHz": 1.41}, "O15": {"Vzz_1e21_V_per_m2": 7.47, "asymmetry": 0.36, "isotope": "17O", "quadrupole_coupling_size_MHz": 4.62, "highest_NQR_line_MHz": 1.35}}}, "structure": {"cell": {"a": 8.519, "b": 7.152, "c": 13.515, "beta": 128.43}, "sites": [["K", "2a", 0.0022, 0.1399, 0.0012], ["Pb", "2a", 0.1754, 0.329, 0.361], ["Pb", "2a", 0.5906, 0.3543, 0.281], ["P", "2a", 0.0934, 0.406, 0.5957], ["P", "2a", 0.3872, 0.1459, 0.9818], ["P", "2a", 0.4222, 0.1563, 0.7801], ["P", "2a", 0.7578, 0.3585, 0.6105], ["P", "2a", 0.8073, 0.0363, 0.189], ["O", "2a", 0.1965, 0.4365, 0.1887], ["O", "2a", 0.2428, 0.2344, 0.6396], ["O", "2a", 0.2693, 0.0217, 0.4654], ["O", "2a", 0.3279, 0.214, 0.8501], ["O", "2a", 0.3745, 0.31, 0.0454], ["O", "2a", 0.4227, 0.0506, 0.2692], ["O", "2a", 0.5637, 0.3464, 0.4803], ["O", "2a", 0.6045, 0.27, 0.8331], ["O", "2a", 0.6149, 0.0889, 0.0503], ["O", "2a", 0.7857, 0.1843, 0.695], ["O", "2a", 0.8016, 0.1138, 0.2895], ["O", "2a", 0.8111, 0.4721, 0.1893], ["O", "2a", 0.9301, 0.3077, 0.5997], ["O", "2a", 0.9828, 0.0863, 0.1949], ["O", "2a", 0.9981, 0.4475, 0.461]], "relaxed_in": "r²SCAN", "starting_structure": "a measured one from the Crystallography Open Database"}, "ground_state": {"method": "r²SCAN", "program": "dft", "energy_above_hull_meV_per_atom": 10, "magnetic_order": "none"}, "notes_on_the_results": {"notes": ["The remaining notes are on the crystal's structure and ground state.", "The ground state's band edges weren't searched for again with spin–orbit coupling, so its gap with that may be too wide."]}, "run_times": {"this_property": ["r²SCAN single point with electric field gradients (46 atoms, 72 k-points): 31 s on 16 vCPUs (AMD EPYC)."]}}